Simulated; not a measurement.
{"material": "amorphous SiO₂/largely crystalline HfO₂ with an oxide layer of 50% Gd and 50% Sm", "family": "dipole layers between amorphous silica and largely crystalline hafnia", "design": {"dopant": "Sm", "codopant": "Gd", "share": 50}, "added_cations_1e14_per_cm2": {"Gd": 3.63, "Sm": 3.63}, "method": "Learned potentials made this structure. NEP89 quenched the two films, and PET-MAD relaxed them, and then, with every mass set to 25 u, melted the middle of the stack at 5000 K, held it at 3200 K for 4.5 ps, cooled it to 1400 K in 9 ps and then to 100 K, and relaxed it. r²SCAN in VASP at 420 eV (PAW, Γ point, dipole correction) then relaxed it for up to 12 steps, towards 0.12 eV/Å. Atoms tagged 0 stayed where the potentials put them, and those tagged 2 moved as one body. A threshold shift is the vacuum step of a blank, which is the same stack with a layer of HfO₂, less this stack's. The learned potential is poor for open 4f shells, so it melted Y in place of Gd, and only the DFT relaxation tells the two apart. There Gd is trivalent, with its 4f electrons held in the core, so their levels are left out of the gap. The learned potential is poor for open 4f shells, so it melted Y in place of Sm, and only the DFT relaxation tells the two apart. There Sm is trivalent, with its 4f electrons held in the core, so their levels are left out of the gap. Our DFT code has no PAW file of Eu, Gd or Yb with 4f in the core, so VASP calculated these cells. The undoped ones are our DFT code's.", "check_against_measurements": "This method missed its check: for six elements, differences between mean shifts were 0.32 V off, where 0.25 was allowed and predicting no change gives 0.44. That supports a large change's direction, and not its size. The other quantities are unchecked. Measured with Gd alone, in other stacks: about −0.35 V from a cap of unknown dose, though +0.11 V without the gate's silicon overlayer (Caraveo-Frescas et al., Applied Physics Letters, 2012). No measured shift was compared for Sm.", "limits": "There is no silicon channel, gate metal or fixed charge, and the layer was put at the interface by hand. The potentials have no explicit long-range electrostatics. PET-MAD's energies favour large dipoles more than r²SCAN's do, so it probably exaggerates differences between layers. The slab's free faces can set its gap. The melt's height is fixed by an assumed volume for each oxide, which the added thickness mostly repeats.", "note": "This is one small glass. Its step scatters from glass to glass by 0.6 to 1.2 V, depending on the layer, so only the mean of many is a prediction. A state's shares are of its weight inside VASP's PAW spheres, and another division would give other shares.", "caution": "Some of these results are doubtful; see the notes after them.", "zero_of_the_shifts": "The blank only adds HfO₂ to HfO₂, which should shift nothing, yet its vacuum step lies 0.26 ± 0.05 V from that of the stack with no layer, for an unknown cause. So the zero of these shifts is unsure by about that much, and those from the blank were mostly more negative than the measured ones.", "threshold_shift_of_all_cells_V": {"mean": -0.564, "standard_error": 0.083, "cells": 127, "mean_from_the_stack_with_no_layer": -0.296}, "r2SCAN": {"vacuum_step_hafnia_less_silica_eV": -0.407, "slab_gap_eV": 4.305, "highest_filled_state_shares": {"Si": 0.0, "O": 0.95, "Hf": 0.05, "Sm": 0.0, "Gd": 0.0}, "lowest_empty_state_shares": {"Si": 0.36, "O": 0.5, "Hf": 0.04, "Sm": 0.02, "Gd": 0.08}, "threshold_shift_V": -0.444, "largest_force_left_eV_per_angstrom": 0.646, "dopants": {"Gd": {"effective_coordination_number": 5.18, "oxygen_bond_angstrom": 2.26, "share_of_its_oxygens_on_Si": 0.53, "share_of_its_oxygens_on_Hf": 0.53}, "Sm": {"effective_coordination_number": 5.94, "oxygen_bond_angstrom": 2.343, "share_of_its_oxygens_on_Si": 0.32, "share_of_its_oxygens_on_Hf": 0.77}}, "Si_O_Si_bridges": 40, "oxygens_on_one_Si": 16, "O_O_bonds": 0}, "structure_from_the_learned_potentials": {"cell_angstrom": [10.5, 10.5, 29.0], "elements": "Si O Si O O O O O O Si O O O O Si Si O Si O Si O O O O Si O Si Si O O Si O O Si Si Si O O O Si O Si O O O Si Si Si Si O O O O O O O O O O O Si Si O O Si O O Si O O O O O O O Hf Hf O O Hf O O O Hf O O Hf O Hf O O Hf O Hf O O Hf Hf O O Hf O O Hf O O O O Hf Hf Hf O O O O O Hf O Hf O O O O O O O O Hf Hf O O O Hf Hf Hf O O O O O O Hf Hf O Sm O O O O O O O O Sm Gd O Sm Gd Gd O Sm O Gd O", "tags": "00010100001101010001111001111001111101100101001000011001000111011110001111212111112121212121211111221211212122221112212222211211122122121222122211111111111111111111", "positions_angstrom": [[9.522, 5.212, 6.319], [1.116, 10.161, 7.529], [8.882, 2.516, 6.312], [2.666, 9.476, 11.743], [2.77, 6.05, 5.486], [7.081, 1.372, 12.951], [8.828, 3.955, 5.535], [6.67, 3.954, 8.885], [2.35, 8.626, 5.604], [1.227, 9.735, 5.94], [1.66, 4.694, 9.755], [0.182, 4.95, 12.003], [7.623, 1.512, 6.045], [4.18, 8.359, 9.942], [9.323, 7.994, 6.258], [3.173, 4.527, 9.093], [2.025, 3.406, 5.224], [4.542, 7.228, 8.769], [2.175, 1.933, 7.275], [2.789, 9.307, 10.14], [8.429, 1.269, 10.334], [0.213, 1.2, 9.13], [2.376, 3.671, 12.637], [5.944, 7.46, 7.951], [6.15, 8.318, 6.571], [5.08, 2.835, 13.715], [6.953, 5.536, 13.642], [10.486, 8.106, 9.267], [2.813, 0.278, 9.406], [8.635, 5.38, 7.686], [1.447, 2.0, 5.817], [2.957, 0.155, 14.234], [5.934, 2.471, 10.971], [2.368, 0.522, 15.729], [0.178, 5.162, 10.413], [0.822, 3.784, 13.04], [1.71, 0.561, 5.097], [4.107, 3.221, 9.372], [0.921, 10.257, 15.779], [3.375, 7.465, 6.055], [9.518, 6.581, 5.476], [5.577, 1.87, 12.512], [7.717, 8.217, 6.151], [4.152, 5.823, 9.549], [3.365, 7.484, 7.68], [2.111, 4.739, 6.2], [8.959, 8.115, 14.016], [8.258, 4.146, 8.662], [6.875, 0.624, 7.211], [3.033, 4.495, 7.496], [9.944, 7.774, 7.765], [4.618, 0.599, 12.263], [7.716, 4.143, 13.428], [5.924, 9.937, 6.663], [8.842, 2.826, 7.91], [7.993, 6.796, 14.037], [4.935, 7.755, 5.599], [0.576, 4.932, 6.698], [10.242, 9.147, 5.57], [9.645, 9.365, 9.81], [9.21, 0.371, 9.302], [5.669, 2.698, 9.357], [5.98, 1.523, 8.203], [10.31, 6.682, 10.045], [3.694, 9.969, 12.98], [9.258, 4.291, 9.993], [4.45, 8.609, 13.344], [1.67, 0.915, 8.427], [10.326, 1.927, 5.94], [8.086, 10.448, 8.056], [10.395, 2.485, 12.8], [1.568, 8.412, 9.572], [4.891, 1.044, 20.139], [5.133, 7.976, 16.24], [1.464, 4.642, 23.899], [7.732, 0.192, 14.467], [8.469, 6.087, 22.369], [1.475, 1.507, 20.156], [8.508, 8.839, 20.116], [10.306, 7.78, 19.738], [0.792, 4.141, 14.647], [5.041, 3.571, 20.132], [6.712, 2.252, 21.893], [10.107, 2.285, 19.671], [1.457, 2.199, 23.836], [3.515, 6.599, 18.242], [3.212, 3.495, 23.475], [1.426, 6.255, 20.182], [6.714, 3.502, 23.479], [2.969, 3.849, 18.762], [4.967, 9.893, 23.895], [3.342, 2.28, 19.89], [10.21, 7.494, 21.878], [4.831, 4.874, 18.587], [8.48, 1.022, 20.256], [8.592, 1.752, 15.296], [8.497, 10.212, 18.614], [3.29, 7.804, 19.84], [6.717, 10.221, 22.082], [8.47, 9.899, 23.893], [6.604, 2.295, 19.627], [3.217, 4.966, 22.083], [0.054, 3.806, 18.369], [6.757, 7.601, 19.722], [10.213, 10.221, 22.072], [6.843, 0.845, 18.23], [3.212, 2.244, 21.888], [10.047, 6.464, 18.105], [4.967, 0.836, 22.373], [10.217, 8.748, 23.461], [1.464, 0.833, 22.361], [10.205, 2.248, 21.882], [9.793, 1.26, 18.016], [7.184, 8.68, 17.959], [8.467, 6.286, 20.206], [8.465, 2.206, 23.845], [4.967, 6.084, 22.372], [3.375, 5.999, 14.126], [3.218, 8.747, 23.466], [6.727, 7.5, 21.887], [3.22, 7.493, 21.883], [3.219, 10.217, 22.075], [4.961, 4.645, 23.903], [4.988, 8.78, 19.453], [8.325, 3.483, 19.723], [1.466, 7.451, 23.831], [8.444, 9.296, 13.09], [0.272, 8.49, 16.201], [8.655, 5.0, 18.471], [8.476, 7.456, 23.844], [6.716, 4.972, 22.09], [8.561, 4.286, 16.592], [8.464, 0.84, 22.367], [1.466, 6.079, 22.365], [3.637, 6.728, 15.947], [4.96, 2.202, 23.849], [6.759, 6.046, 18.215], [4.972, 7.452, 23.842], [8.466, 4.65, 23.9], [10.215, 4.966, 22.079], [5.046, 6.285, 20.254], [6.722, 8.749, 23.471], [10.212, 3.496, 23.471], [1.468, 9.893, 23.886], [10.324, 2.719, 16.168], [3.309, 0.072, 16.943], [3.885, 4.846, 16.539], [1.752, 7.199, 16.461], [10.04, 9.011, 18.009], [6.155, 0.268, 15.502], [6.101, 3.405, 17.834], [8.605, 8.796, 15.557], [5.994, 6.0, 12.451], [8.566, 2.749, 11.865], [3.202, 3.721, 14.602], [6.228, 5.391, 15.121], [5.297, 9.957, 17.404], [6.881, 3.245, 15.655], [4.093, 6.809, 12.315], [2.048, 2.113, 15.805], [1.56, 5.439, 18.146], [1.583, 8.772, 19.735], [7.086, 7.168, 16.282], [10.488, 7.766, 14.288]]}, "structure_after_r2SCAN": {"cell_angstrom": [10.5, 10.5, 29.0], "elements": "Si O Si O O O O O O Si O O O O Si Si O Si O Si O O O O Si O Si Si O O Si O O Si Si Si O O O Si O Si O O O Si Si Si Si O O O O O O O O O O O Si Si O O Si O O Si O O O O O O O Hf Hf O O Hf O O O Hf O O Hf O Hf O O Hf O Hf O O Hf Hf O O Hf O O Hf O O O O Hf Hf Hf O O O O O Hf O Hf O O O O O O O O Hf Hf O O O Hf Hf Hf O O O O O O Hf Hf O Sm O O O O O O O O Sm Gd O Sm Gd Gd O Sm O Gd O", "tags": "00010100001101010001111001111001111101100101001000011001000111011110001111212111112121212121211111221211212122221112212222211211122122121222122211111111111111111111", "positions_angstrom": [[9.522, 5.212, 6.319], [1.116, 10.161, 7.529], [8.882, 2.516, 6.312], [2.74, 9.543, 11.796], [2.77, 6.05, 5.486], [7.434, 0.871, 12.505], [8.828, 3.955, 5.535], [6.67, 3.954, 8.885], [2.35, 8.626, 5.604], [1.227, 9.735, 5.94], [1.641, 4.693, 9.683], [0.256, 4.78, 11.959], [7.623, 1.512, 6.045], [4.182, 8.359, 9.918], [9.323, 7.994, 6.258], [3.165, 4.502, 9.087], [2.025, 3.406, 5.224], [4.542, 7.228, 8.769], [2.175, 1.933, 7.275], [2.81, 9.314, 10.193], [8.466, 1.33, 10.224], [0.233, 1.225, 9.137], [2.804, 4.147, 12.236], [5.944, 7.46, 7.951], [6.15, 8.318, 6.571], [5.6, 2.417, 13.467], [7.422, 5.327, 13.175], [10.505, 8.102, 9.275], [2.807, 0.272, 9.41], [8.635, 5.38, 7.686], [1.447, 2.0, 5.817], [3.837, -0.101, 14.311], [5.983, 2.312, 10.829], [3.087, 0.378, 15.692], [0.183, 5.142, 10.376], [1.357, 3.982, 12.949], [1.71, 0.561, 5.097], [4.118, 3.219, 9.364], [1.745, 9.956, 15.608], [3.375, 7.465, 6.055], [9.518, 6.581, 5.476], [5.966, 1.463, 12.215], [7.717, 8.217, 6.151], [4.164, 5.804, 9.518], [3.365, 7.484, 7.68], [2.111, 4.739, 6.2], [9.554, 7.84, 13.49], [8.258, 4.146, 8.662], [6.875, 0.624, 7.211], [3.033, 4.495, 7.496], [9.944, 7.774, 7.765], [4.956, 0.231, 12.01], [8.084, 3.87, 13.008], [5.924, 9.937, 6.663], [8.842, 2.826, 7.91], [8.608, 6.483, 13.49], [4.935, 7.755, 5.599], [0.576, 4.932, 6.698], [10.242, 9.147, 5.57], [9.676, 9.386, 9.769], [9.223, 0.37, 9.248], [5.681, 2.693, 9.312], [5.98, 1.523, 8.203], [10.334, 6.689, 10.09], [4.047, 9.681, 12.854], [9.314, 4.276, 9.95], [4.623, 8.212, 13.012], [1.67, 0.915, 8.427], [10.326, 1.927, 5.94], [8.086, 10.448, 8.056], [11.289, 2.449, 12.955], [1.578, 8.427, 9.617], [5.671, 0.272, 19.453], [5.984, 7.636, 15.765], [2.206, 3.882, 23.247], [8.147, -0.25, 14.031], [9.211, 5.327, 21.717], [2.166, 0.771, 19.521], [9.287, 8.13, 19.518], [11.021, 7.05, 19.111], [1.506, 4.253, 14.57], [5.688, 2.763, 19.546], [7.454, 1.492, 21.241], [10.828, 1.612, 19.063], [2.199, 1.439, 23.184], [4.24, 5.905, 17.655], [3.955, 2.735, 22.823], [2.17, 5.593, 19.492], [7.456, 2.742, 22.828], [3.639, 3.175, 18.229], [5.709, 9.133, 23.244], [4.021, 1.431, 19.087], [10.953, 6.734, 21.226], [5.494, 4.154, 18.11], [9.273, 0.313, 19.653], [9.132, 1.428, 14.335], [9.269, 9.555, 18.041], [3.895, 7.07, 19.249], [7.459, 9.461, 21.43], [9.212, 9.139, 23.242], [7.344, 1.656, 19.101], [3.959, 4.206, 21.432], [0.666, 3.179, 17.805], [7.446, 6.944, 19.166], [10.955, 9.461, 21.42], [7.691, 0.285, 17.649], [3.954, 1.484, 21.236], [10.685, 5.794, 17.459], [5.709, 0.076, 21.722], [10.959, 7.988, 22.81], [2.207, 0.073, 21.709], [10.948, 1.488, 21.23], [10.456, 0.648, 17.375], [7.851, 8.155, 17.51], [9.207, 5.58, 19.595], [9.207, 1.446, 23.193], [5.709, 5.324, 21.72], [4.091, 5.588, 13.899], [3.96, 7.987, 22.814], [7.469, 6.74, 21.235], [3.962, 6.733, 21.231], [3.961, 9.457, 21.423], [5.703, 3.885, 23.252], [5.643, 8.017, 18.952], [9.055, 2.797, 19.196], [2.208, 6.691, 23.179], [8.955, 8.983, 12.561], [1.149, 8.109, 15.634], [9.31, 4.324, 17.928], [9.218, 6.696, 23.192], [7.458, 4.212, 21.438], [9.16, 3.792, 15.969], [9.207, 0.08, 21.715], [2.208, 5.319, 21.713], [4.62, 6.261, 15.62], [5.702, 1.442, 23.197], [7.463, 5.48, 17.666], [5.714, 6.692, 23.19], [9.208, 3.89, 23.248], [10.958, 4.206, 21.428], [5.775, 5.533, 19.653], [7.464, 7.989, 22.82], [10.954, 2.736, 22.819], [2.21, 9.133, 23.234], [10.86, 2.244, 15.538], [3.952, 0.29, 17.079], [4.753, 4.193, 16.035], [2.723, 7.022, 15.914], [10.744, 8.309, 17.365], [6.706, 0.114, 15.196], [6.926, 2.862, 17.383], [9.208, 8.542, 15.013], [6.446, 5.733, 11.98], [9.255, 2.353, 11.996], [3.805, 3.39, 14.207], [6.746, 5.219, 14.674], [5.942, 9.529, 17.14], [7.302, 2.821, 15.186], [4.418, 6.333, 12.006], [2.656, 1.926, 15.513], [2.238, 4.705, 17.276], [2.268, 8.12, 19.101], [7.985, 6.702, 15.859], [11.107, 7.514, 13.733]]}, "notes_on_the_results": {"known_limit": "Where our DFT code holds a lanthanide's 4f shell in the core, it uses pslibrary's PAW files with an added f projector. That projector was set by agreement with VASP, so a repeat in VASP isn't wholly independent. "}, "run_times": ["melt and quench of 2 cells with the learned potential PET-MAD, 64 runs (164 atoms): 3,923 to 6,856 s each on 4 vCPUs (AMD EPYC).", "r²SCAN relaxation in VASP, 127 runs (164 atoms): 1,276 to 7,498 s each on 16 vCPUs (AMD EPYC, Intel Xeon).", "HSE06 single point in VASP, 4 runs (164 atoms): 1,474 to 2,266 s each on 16 vCPUs (AMD EPYC)."]}